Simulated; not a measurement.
{"formula": "ScTi2Se4", "space_group": "C2/m", "property": "band gap", "method": {"name": "HSE06, without phonons or spin–orbit coupling", "program": "dft", "known_error": "In our tests on 44 magnetic insulators of 3d metals, HSE06 missed the measured gap, mostly an edge of absorption, by 0.7 eV on average, and was usually too wide."}, "notes": ["Whether the gap is direct is judged in the zone of the magnetic cell, which is twice as large as the crystal's primitive cell and folds its bands.", "HSE06 can hold up moments and open a false gap in a compound that is really a metal, as many with one d electron or a mixed valence are.", "The remaining notes are on the crystal's structure and ground state.", "Without a U, r²SCAN can turn an insulating sulfide or selenide with moments into a metal, as r²SCAN did GaV₄S₈ in our tests, though most such metals had no gap in HSE06 either.", "r²SCAN can give a metal moments that are too large, or that the real one lacks, and can choose the wrong order."], "structure": {"cell": {"a": 13.939, "b": 3.698, "c": 6.466, "beta": 115.81}, "sites": [["Sc", "2a", 0, 0, 0], ["Ti", "4i", 0.2561, 0, 0.2948], ["Se", "4i", 0.1184, 0, 0.4578], ["Se", "4i", 0.3617, 0, 0.0204]], "relaxed_in": "r²SCAN", "starting_structure": "a calculated one from the Alexandria database"}, "values": {"band_gap_eV": 0.75, "gap_type": "indirect", "least_direct_gap_eV": 0.88}, "ground_state": {"method": "r²SCAN", "program": "dft", "energy_above_hull_meV_per_atom": 18, "band_gap_eV": 0.0, "magnetic_order": "antiferromagnetic"}, "notes_on_the_results": {"notes": ["The structure was relaxed as a metal's, since r²SCAN leaves it no gap."]}, "run_times": {"this_property": ["HSE06 single point with band energies, with its SCF unconverged, 2 runs (14 atoms, 54 k-points, bands at 9 k-points, spin-polarised): 4.0 to 8.2 min each on 16 vCPUs (AMD EPYC).", "PBEsol+U single point, with its SCF unconverged (14 atoms, 12 k-points, spin-polarised): 44 s on 4 vCPUs (AMD EPYC).", "PBEsol+U single point (14 atoms, 12 k-points, spin-polarised): 2.2 min on 4 vCPUs (AMD EPYC).", "PBEsol+U search for the lowest filling of the orbitals (14 atoms, 12 k-points, spin-polarised, light settings): 5.8 min on 4 vCPUs (AMD EPYC).", "PBEsol+U single point (14 atoms, 12 k-points, spin-polarised): 9 s on 4 vCPUs (AMD EPYC).", "HSE06 single point with band energies, 4 runs (14 atoms, 54 k-points, spin-polarised): from 1.8 min (bands at 7 k-points) to 2.8 min (bands at 15 k-points) on 32 vCPUs (AMD EPYC), summing to 8.4 min.", "Together these used 8.3 vCPU-hours."]}}